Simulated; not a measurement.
{"formula": "Mn2PdAu9", "space_group": "P4/mmm", "property": "Mössbauer parameters", "of": {"nucleus": "197Au"}, "method": {"name": "r²SCAN", "program": "dft", "known_error": "Those of linear gold(I) were 11 to 38% too small, and those of square-planar gold(III) up to 1.9 mm/s off, most of all where the measured one is near zero. These runs use the DFT code's usual PAW data, as the ground state did."}, "notes": ["The hyperfine field rests on the calculated magnetic order, leaves out its orbital and dipolar parts, which can be as large, and isn't given as a value. It has hardly been tested at this nucleus, and may be several times off.", "Spin–orbit coupling is left out, which can move the gradients at and beside Au. In our tests it moved some heavy elements' by next to nothing, and Bi's in Bi₂Se₃ by over half.", "The gradients are those of the magnetic state, whose order, uneven filling of the orbitals or slight distortion can give a site a gradient or an asymmetry that the structure's symmetry forbids.", "The remaining notes are on the crystal's structure and ground state.", "r²SCAN can give a metal moments that are too large, or that the real one lacks, and can choose the wrong order."], "caution": "Some of these results are doubtful; see the notes after them.", "structure": {"cell": {"a": 4.101, "c": 12.126}, "sites": [["Mn", "2g", 0, 0, 0.329], ["Pd", "1a", 0, 0, 0], ["Au", "1c", 0.5, 0.5, 0], ["Au", "2e", 0, 0.5, 0.5], ["Au", "2h", 0.5, 0.5, 0.333], ["Au", "4i", 0, 0.5, 0.167]], "relaxed_in": "r²SCAN", "starting_structure": "a calculated one from the Alexandria database"}, "values": {"sites": {"Au1": {"isomer_shift_mm_per_s": null, "quadrupole_splitting_mm_per_s": 0.44, "Vzz_1e21_V_per_m2": 4.18, "asymmetry": 0, "Vzz_axis": "along c", "contact_hyperfine_field_T": null}, "Au2": {"isomer_shift_mm_per_s": null, "quadrupole_splitting_mm_per_s": -0.56, "Vzz_1e21_V_per_m2": -4.95, "asymmetry": 0.61, "Vzz_axis": "at right angles to c", "contact_hyperfine_field_T": null}, "Au3": {"isomer_shift_mm_per_s": null, "quadrupole_splitting_mm_per_s": -0.69, "Vzz_1e21_V_per_m2": -6.46, "asymmetry": 0, "Vzz_axis": "along c", "contact_hyperfine_field_T": null}, "Au4": {"isomer_shift_mm_per_s": null, "quadrupole_splitting_mm_per_s": -0.18, "Vzz_1e21_V_per_m2": -1.59, "asymmetry": 0.6, "Vzz_axis": "at right angles to c", "contact_hyperfine_field_T": null}}}, "ground_state": {"method": "r²SCAN", "program": "dft", "energy_above_hull_meV_per_atom": 35, "magnetic_order": "antiferromagnetic"}, "notes_on_the_results": {"notes": ["The parameters are for atoms at rest. Velocities are for the γ ray of 77.3 keV. The splitting has the sign of eQVzz, for the ground level's tabulated quadrupole moment Q of +547 mb (Stone, IAEA, INDC(NDS)-0833, 2021). A site's number counts its element's sites in the structure's order.", "At Au1 the isomer shift comes out as −0.28 mm/s.", "At Au1 the calculation gives a contact hyperfine field of size 12.2 T.", "At Au2 the isomer shift comes out as +0.93 mm/s.", "At Au2 the calculation gives a contact hyperfine field of zero.", "At Au3 the isomer shift comes out as +0.88 mm/s.", "At Au3 the calculation gives a contact hyperfine field of size 64.8 T.", "At Au4 the isomer shift comes out as +0.54 mm/s.", "At Au4, a coarser mesh of k-points changes the quadrupole splitting by 0.02 mm/s.", "At Au4 the calculation gives a contact hyperfine field of size 52.3 T.", "By Löwdin's projections in the DFT code, Au1's d orbitals hold 9.75 electrons, and dxy + dx²−y² − (dxz + dyz)/2 − dz² is +0.01, with z along the axis of Vzz; Au2's d orbitals hold 9.74 electrons, and dxy + dx²−y² − (dxz + dyz)/2 − dz² is 0.00, with z along the axis of Vzz; Au3's d orbitals hold 9.74 electrons, and dxy + dx²−y² − (dxz + dyz)/2 − dz² is 0.00, with z along the axis of Vzz. These counts move charge from anions to cations, so they compare only between sites with like neighbours, and to about 0.03 electron. A positive imbalance makes Vzz more positive, but uneven p orbitals, which aren't counted, often outweigh it.", "The isomer shift is against a source in Pt, from the density at the nucleus by a straight line that is fitted to the measured shifts of 12 sites. It misses those by nearly a fifth of their range, so the shift isn't given as a value."]}, "run_times": {"this_property": ["r²SCAN single point with electric field gradients (24 atoms, 484 k-points, spin-polarised): 98 s on 16 vCPUs (AMD EPYC).", "r²SCAN single point with electric field gradients on a coarser k-mesh as a check (24 atoms, 242 k-points, spin-polarised): 3.2 min on 16 vCPUs (Intel Xeon).", "r²SCAN single point (24 atoms, 242 k-points, spin-polarised): 2.4 min on 16 vCPUs (Intel Xeon).", "Together these used 1.9 vCPU-hours."]}}